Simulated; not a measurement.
{"formula": "HfNiZnAl", "space_group": "F-43m", "property": "orbital make-up of the electronic states", "method": {"name": "r²SCAN, with Löwdin's projections of the states", "program": "our DFT code", "known_error": "In our tests on 61 crystals, our DFT code and VASP agreed within 0.05 eV on a centre and 1 point on a share nine times in ten, but another choice of orbitals often changes a share by 10 to 60% of itself, and typically moves a centre by 0.1 eV, or by 0.3 for an early metal's d and 0.7 for a metal's p."}, "notes": ["Our DFT code projects the states on free atoms' orbitals, made orthogonal by Löwdin's method, and our own script averages over energy, so counts and shares are approximate.", "A shell's centre is the mean energy of the middle 80% of its filled states, over all its element's atoms, and its marks are the means around their 10% and 90% points. Its count includes its share of the bonds, so a formally empty shell has one too.", "In our tests against measurement (in arXiv:1505.05245 and arXiv:2007.11150), r²SCAN put the d states of Zn and Cd 1.6 to 3.2 eV too high.", "Energies are from the Fermi level, and states are counted down to −12 eV, or −17 for Hf 5d, Zn 3d and Al 3p. A shell may have gaps between its marks, so its centre is a mean and needn't be a level. Weight in a distant band can pull a mark far out, and the centre too.", "Densities of states are of both spins, and are converged to about 5%, except beside narrow peaks and in dips. Those at the Fermi level are averaged over about 0.1 eV, so beside a steep edge they take in its tail.", "The rest of the states lies in shells that aren't named, such as most elements' outer s, or in no orbital, as between the atoms. Most metals' empty p shells aren't projected on, so their neighbours' counts and shares take in part of that weight.", "These states are calculated without spin–orbit coupling, which would split Hf 5d."], "structure": {"cell": {"a": 6.175}, "sites": [["Hf", "4a", 0, 0, 0], ["Ni", "4c", 0.25, 0.25, 0.25], ["Zn", "4d", 0.75, 0.75, 0.75], ["Al", "4b", 0.5, 0.5, 0.5]], "relaxed_in": "r²SCAN", "starting_structure": "a calculated one from the Alexandria database"}, "values": {"filled_shells": {"Hf 5d": {"electrons_per_atom": 3.6, "centre_eV": -3.12, "lower_mark_eV": -6.8, "upper_mark_eV": -1.0}, "Ni 3d": {"electrons_per_atom": 8.9, "centre_eV": -2.41, "lower_mark_eV": -3.5, "upper_mark_eV": -1.4}, "Zn 3d": {"electrons_per_atom": 9.9, "centre_eV": -8.37, "lower_mark_eV": -8.6, "upper_mark_eV": -8.1}, "Al 3p": {"electrons_per_atom": 2.8, "centre_eV": -3.93, "lower_mark_eV": -7.6, "upper_mark_eV": -1.3}}, "states_at_the_fermi_level_per_eV_per_atom": 0.34, "mean_states_per_eV_per_atom_in_ranges_from_the_fermi_level": {"−1.5 to 0 eV": 0.4, "−0.3 to 0 eV": 0.29, "0 to 0.3 eV": 0.44, "0 to 1.5 eV": 0.46}, "shares_at_the_fermi_level_percent": {"Hf 5d": 36, "Ni 3d": 29, "Al 3p": 14, "Zn 3d": 1, "the rest": 20}, "states_at_the_fermi_level_per_eV_per_atom_of_its_element": {"Hf 5d": 0.49, "Ni 3d": 0.39, "Zn 3d": 0.009, "Al 3p": 0.18}}, "ground_state": {"method": "r²SCAN", "program": "our DFT code", "energy_above_hull_meV_per_atom": 96, "magnetic_order": "none"}, "notes_on_the_results": {"notes": ["Within 1.5 eV of the Fermi level the density of states, per eV and atom and averaged over about 0.1 eV, is highest (1.05) at +1.40 eV. Within 1.5 eV of the Fermi level it is lowest (0.19) at +0.55 eV."]}, "run_times": {"this_property": ["Our DFT code, r²SCAN single point with density of states (4 atoms, 10×10×10 k-mesh, 18×18×18 k-mesh for the density of states): 32 s on 4 vCPUs (Intel Xeon)."]}}